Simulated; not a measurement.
{"formula": "Na3YBi2S6", "space_group": "C2/m", "property": "refractive index and optical absorption", "method": {"name": "r²SCAN by independent particles, moved to HSE06's gap, without excitons, local fields, phonons or spin–orbit coupling", "program": "dft", "known_error": "In our tests on 54 crystals with direct gaps over 1.2 eV, it missed the refractive index measured below the gap by 3% on average, while Abbe numbers were about a quarter too high, and absorption near the edge was often only half the measured."}, "notes": ["If p, d or f levels of Bi form a band edge, spin–orbit coupling mixes them, which can brighten a weak or forbidden transition, though not one that parity forbids.", "The onsets share the error of HSE06's gap. In our tests on 56 compounds of Tl, Pb or Bi, HSE06 without spin–orbit coupling missed the measured gap by 0.5 eV on average, and was usually too wide.", "Coordinates of k are in the reciprocal axes of the conventional cell.", "The remaining notes are on the crystal's structure and ground state.", "Without spin–orbit coupling, the gap in r²SCAN of a compound of Pb, Bi or Po can be far wider than the real one, as it is in PbTe and Bi₂Te₃.", "With spin–orbit coupling a gap in r²SCAN is usually too narrow, so it needn't be nearer the real one than the gap without."], "caution": "Some of these results are doubtful; see the notes after them.", "values": {"refractive_index_at_long_wavelengths": 2.63, "electronic_permittivity": 6.92, "refractive_index_at_589_nm": 2.86, "refractive_index_at_589_nm_by_polarisation": {"perpendicular to the ab plane": 2.67, "along a": 2.95, "along b": 2.95}, "birefringence_at_long_wavelengths": 0.208, "birefringence_at_589_nm": 0.284, "abbe_number": 8.9, "onset_of_direct_absorption_at_1_per_μm_eV": 3.28, "onset_above_band_gap_eV": 0.52, "onset_of_direct_absorption_at_10_per_μm_eV": 3.39, "direct_absorption_at_589_nm_per_μm": 0, "efficiency_of_an_ideal_solar_cell_0.5_μm_thick_by_direct_absorption_percent": 2.4}, "structure": {"cell": {"a": 6.983, "b": 12.095, "c": 7.074, "beta": 109.23}, "sites": [["Na", "2a", 0, 0, 0], ["Na", "4g", 0, 0.3293, 0], ["Y", "2d", 0, 0.5, 0.5], ["Bi", "4h", 0, 0.1662, 0.5], ["S", "4i", 0.2521, 0, 0.7347], ["S", "8j", 0.2412, 0.337, 0.7344]], "relaxed_in": "r²SCAN", "starting_structure": "a calculated one from the Alexandria database"}, "ground_state": {"method": "r²SCAN", "program": "dft", "energy_above_hull_meV_per_atom": 0, "magnetic_order": "none"}, "notes_on_the_results": {"notes": ["Every transition is moved up by 0.33 eV, which makes the least direct gap 2.95 eV, as in HSE06. The band gap in HSE06 is 2.76 eV, and without phonons nothing is absorbed between the two.", "The transition across r²SCAN's least direct gap, at a point near k = (0.05, 0, 0.17), is weak: its Kane energy 2|p|²/m is 0.06 eV, as a mean over polarisations. The first transition at that point whose mean Kane energy is 1 eV or more lies 1.03 eV higher.", "Direct absorption that is under 1 per μm, but can still matter in a thick piece, begins at the least direct gap of 2.95 eV.", "The polarisations' onsets lie close together: their spread, from where one reaches 1 per μm to where all do, is 0.07 eV.", "Up to 10 eV, the mean ε₂, smoothed by 0.1 eV, has peaks of 17 at 4.6 eV and 6.0 at 7.2 eV.", "Sunlight (AM1.5G) offers 3.4 mA/cm² above the band gap of 2.76 eV, of which a film 500 nm thick on a mirror, with no reflection at its front, absorbs 1.1 by direct transitions. With only the radiative loss of a perfect absorber with that gap, a film's efficiency would be 2.4%.", "Spin–orbit coupling, which is left out, narrows the least direct gap by 0.63 eV, and may move the onsets by as much. The Abbe number would be lower, with the edge so near to blue light. A solar cell's efficiency could be far from this one."]}, "run_times": {"this_property": ["HSE06 single point with band energies (12 atoms, 36 k-points, bands at 7 k-points): 15 s on 16 vCPUs (AMD EPYC).", "r²SCAN single point with independent-particle optics (12 atoms, 63 k-points, 110 bands, k·p interpolation between the k-points): 42 s on 4 vCPUs (AMD EPYC).", "r²SCAN single point with independent-particle optics (12 atoms, 63 k-points, 1 k-point for the optics, 29 empty bands): 16 s on 4 vCPUs (AMD EPYC).", "Together these used 7.9 vCPU-minutes."]}}